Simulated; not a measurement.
{"material": "amorphous La₅₀Nb₅₀ oxide", "nominal_atomic_percent": {"La": 16.67, "Nb": 16.67, "O": 66.67}, "how_its_cells_were_made": "The learned potential PET-MAD-S 1.6 cooled 6 melts of about 102 atoms (starting temperature 3600 to 4300 K) at 80 to 94 K/ps, with its pressure corrected to DFT's, to 45% of their starting temperature, and then to 300 K in a few ps. VASP, in r²SCAN+rVV10 without spin, then relaxed each glass's atoms and volume at 0 K. Springs kept the hot anions from pairing. So fast a quench leaves more disorder than a real glass has, and the composition may really crystallise or unmix.", "cell": "Number 6 of 6. One cell's values scatter about the glass's.", "atoms_in_the_cell": {"La": 17, "Nb": 17, "O": 68}, "structure": {"method": "A learned potential's quench, last relaxed in r²SCAN+rVV10 by our DFT code.", "cubic_cell_side_angstrom": 11.481, "positions_angstrom": {"La": [[11.13, 9.01, 8.09], [2.07, 0.13, 11.27], [5.68, 1.41, 5.16], [3.09, 7.14, 10.28], [8.71, 1.09, 9.74], [10.68, 8.96, 4.07], [0.39, 1.16, 3.03], [0.83, 1.71, 8.23], [8.15, 7.08, 1.88], [10.97, 4.83, 4.21], [7.6, 8.37, 9.25], [6.12, 4.58, 7.61], [2.68, 7.38, 6.27], [7.82, 0.39, 2.0], [2.7, 3.51, 5.7], [6.5, 9.04, 4.85], [3.23, 3.24, 2.2]], "Nb": [[9.45, 2.83, 6.75], [5.43, 8.99, 0.4], [11.27, 6.6, 0.83], [6.38, 3.45, 11.39], [5.07, 5.85, 4.49], [4.38, 11.22, 2.43], [11.15, 2.91, 0.16], [0.58, 5.16, 7.97], [8.79, 6.51, 6.55], [4.87, 1.23, 8.64], [4.57, 9.77, 8.04], [9.22, 4.9, 9.68], [3.5, 3.91, 9.86], [7.41, 4.03, 3.42], [10.58, 10.02, 11.43], [9.08, 0.33, 5.11], [1.78, 10.75, 5.95]], "O": [[10.07, 1.35, 7.86], [3.36, 9.8, 6.39], [8.96, 4.93, 2.89], [9.31, 3.32, 10.79], [7.84, 2.26, 3.59], [1.4, 2.37, 0.78], [7.23, 8.38, 0.15], [0.6, 9.89, 10.24], [10.1, 6.87, 5.27], [4.55, 10.76, 4.19], [4.29, 5.42, 6.25], [4.76, 2.59, 7.18], [8.39, 8.54, 3.53], [10.18, 8.44, 0.89], [10.26, 1.9, 5.06], [8.46, 3.47, 8.32], [11.48, 4.74, 0.92], [0.85, 8.81, 5.97], [9.76, 6.27, 10.94], [7.19, 1.83, 0.08], [8.93, 4.48, 5.78], [1.28, 7.39, 0.26], [7.98, 1.63, 6.26], [11.13, 6.83, 2.7], [9.14, 11.26, 0.22], [4.57, 7.65, 4.72], [2.08, 1.14, 6.12], [9.49, 9.76, 9.66], [6.43, 0.5, 9.27], [10.18, 5.77, 7.97], [3.54, 8.18, 8.25], [3.76, 11.1, 9.21], [2.39, 4.92, 10.86], [9.77, 11.31, 3.39], [9.8, 10.39, 5.96], [5.49, 1.17, 2.3], [6.04, 9.95, 2.03], [7.03, 6.62, 5.93], [5.59, 3.02, 9.54], [11.33, 1.4, 10.39], [6.42, 3.87, 1.83], [7.34, 4.9, 10.73], [0.82, 10.92, 7.57], [3.15, 1.95, 9.62], [1.22, 6.84, 8.51], [7.85, 6.05, 8.52], [1.16, 5.51, 6.12], [0.24, 10.93, 1.16], [4.55, 7.47, 0.73], [7.35, 11.2, 4.5], [10.25, 2.19, 1.56], [11.32, 3.46, 6.86], [3.94, 2.45, 4.19], [6.22, 4.1, 4.95], [3.93, 10.31, 0.64], [8.98, 8.2, 7.33], [3.63, 5.19, 3.6], [4.41, 5.4, 9.16], [6.51, 6.09, 3.24], [5.03, 0.06, 7.08], [6.21, 9.16, 7.39], [11.22, 4.23, 9.57], [5.29, 9.07, 9.94], [2.73, 0.66, 2.15], [1.23, 3.36, 3.73], [1.02, 10.72, 4.24], [4.44, 3.57, 0.16], [2.13, 3.96, 8.26]]}}, "density": {"method": "The volume that VASP's r²SCAN+rVV10 gave after the learned potential's quench.", "known_error": "It was 4% from the measured density (root mean square) in 45 oxide glasses and dense films.", "g_per_cm3": 5.52}, "thermal_conductivity": {"method": "Calculated by the harmonic theory of Allen and Feldman, in r²SCAN+rVV10 without spin, by our plane-wave PAW DFT code. That relaxed the cell's atoms again at its volume, to 0.003 eV/Å, and found its force constants by perturbation theory, at 500 eV and Γ. They were interpolated to 4×4×4 wavevectors, with the long-ranged forces of the Born charges. A mode's diffusivity sums its couplings to the others by the heat flux, and we gave that sum's delta function a Gaussian's standard deviation of 0.95 meV, which is four spacings of the lower half of the modes. The modes have Bose–Einstein statistics, and the structure is frozen at every temperature. Anharmonicity, the long free paths of sound waves, any electrons' heat and a film's interfaces are left out.", "known_error": "It usually reads low, and it failed its check on films. For about 55 bulk oxide glasses at room temperature, it gave a median 0.8 of the measured value, and 0.65 to 1.1 for eight in ten. About a quarter of those were measured as diffusivities, which we multiplied by our own heat capacities. For 19 oxide and nitride films the median was 0.8 too, but that range was 0.5 to 1.6, and it predicted the changes between one laboratory's films no better than assuming none. In–Zn and In–Ga–Zn oxides read 0.45 to 0.75, and no oxide of Hf or Zr could be checked. Other temperatures are nearly unchecked, and the cold values can be much lower still, as Si₃N₄'s was at 100 K.", "at_300_k_w_per_m_k": 0.707, "along_x_y_and_z_at_300_k_w_per_m_k": [0.701, 0.713, 0.706], "by_temperature_w_per_m_k": {"100 K": 0.38, "150 K": 0.505, "200 K": 0.595, "250 K": 0.66, "300 K": 0.707, "400 K": 0.766, "500 K": 0.799, "600 K": 0.819}}, "dielectric_response": {"method": "Perturbation theory in r²SCAN+rVV10 by our DFT code, on a shifted 2×2×2 mesh, with the ions' part from the harmonic modes at Γ. One soft mode can dominate that part in a cell.", "known_error": "These weren't themselves checked against measurements. In 356 oxide cells both constants were a median 2% above those of a method in VASP, whose static constant erred by about 25% against measured oxides. That one was 1.6 to 1.8 times too high for five of nine films with much La or Zr, and only 0.4 to 0.6 of the four highest measured constants, those of Nb₂O₅, SrTa₂O₆, LaLuO₃ and a bismuth borate.", "electronic_dielectric_constant": 4.34, "static_dielectric_constant": 22.8, "mean_born_charges_e": {"La": 4.36, "Nb": 5.49, "O": -2.46}}, "run_times": ["r²SCAN+rVV10 relaxation, perturbation theory with a field and Allen–Feldman sums in our DFT code (102 atoms): 714 s on 16 vCPUs (AMD EPYC)."]}